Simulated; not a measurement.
{"formula": "TlNpCl5", "space_group": "C2/c", "property": "effective masses", "method": {"name": "r²SCAN+rVV10 without spin–orbit coupling or phonons, as the bare bands' conductivity masses, averaged over each edge's carriers at 300 K", "program": "The DFT code and BoltzTraP2 26.3.1"}, "notes": ["A carrier's mass is the harmonic mean over directions.", "The distance to the next band is the least at one k-point, among the states within 0.1 eV of the edge.", "The moments are held in their order, which a real crystal may have lost at 300 K. Another order, even of nearly the same energy, can halve or double a heavy mass.", "Values are capped at 50 mₑ. A heavier mass is only rough, and the interpolation's noise can make it far too light.", "In reality an actinide's 5f bands are much changed by spin–orbit coupling and by correlation, which are left out, so the figures for any edge that is made of them are only a rough guide.", "Coordinates of k are in the reciprocal axes of the conventional cell.", "The remaining notes are on the crystal's structure and ground state.", "A partly filled 5f shell has several states in r²SCAN, and a calculation can end in one that is up to 0.1 eV per atom above the lowest, with another gap and another ranking of the magnetic orders.", "The ground state's moments on neptunium are the spins alone, without the orbital moments that spin–orbit coupling brings. The real moments on neptunium, and their order, may be quite different, or they may vanish.", "r²SCAN puts the filled 5f levels of neptunium too high and the empty ones too low, so the real gap may be much wider than r²SCAN's, as it was by 1.5 to 2 eV in our tests of three dioxides.", "r²SCAN+rVV10 can choose the wrong magnetic order, or give one to a crystal that really has none."], "caution": "Some of these results are doubtful; see the notes after them.", "structure": {"cell": {"a": 11.504, "b": 7.261, "c": 10.915, "beta": 114.29}, "sites": [["Tl", "4e", 0, 0.5005, 0.25], ["Np", "4a", 0, 0, 0], ["Cl", "4e", 0, 0.0411, 0.25], ["Cl", "8f", 0.1175, 0.3106, 1.0378], ["Cl", "8f", 0.2067, 0.1755, 0.6216]], "relaxed_in": "r²SCAN+rVV10", "starting_structure": "a calculated one from the Alexandria database"}, "values": {"electron_mass_mₑ": 27, "electron_masses_by_direction_mₑ": {"at 2° from c": 13, "at 2° from the normal to the bc plane": 46, "along b": "over 50"}, "electron_density_of_states_mass_mₑ": 13, "effective_density_of_conduction_states_at_300_K_per_cm3": 1.2e+21, "conduction_bottom_at": "zone-boundary point k = (1, 0, −0.5)", "distance_to_the_next_conduction_band_of_its_spin_eV": 0.06, "hole_mass_mₑ": 6.2, "hole_masses_by_direction_mₑ": {"along a": 4.2, "along b": 7.1, "normal to the ab plane": 9.8}, "hole_density_of_states_mass_mₑ": 5.1, "effective_density_of_valence_states_at_300_K_per_cm3": 2.9e+20, "valence_top_at": "Γ", "distance_to_the_next_valence_band_of_its_spin_eV": 0.22}, "ground_state": {"method": "r²SCAN+rVV10", "program": "dft", "energy_above_hull_meV_per_atom": 44, "magnetic_order": "antiferromagnetic"}, "notes_on_the_results": {"notes": ["Electrons, whose edge lies at the zone-boundary point k = (1, 0, −0.5): 13.0 mₑ at 2° from c, 46.5 at 2° from the normal to the bc plane and 82 along b, with a harmonic mean of 27.1. Their density-of-states mass, with all bands and valleys, is 13.4 mₑ. At the edge's own wavevector, the next band of its spin lies 0.20 eV higher. Among the states within 0.1 eV of the edge, that vertical distance falls to about 0.06 eV.", "The gap of these bands, 1.49 eV, is well under HSE06's, 3.09, so their edges may be other states than the real ones, or have other shapes.", "The remaining notes are on the crystal's structure and ground state.", "The crystal's relaxation moved far from the starting structure."], "on_the_method": {"known_error": "We have no test on magnets or on bands as narrow as its electrons' and holes', whose masses depend strongly on the functional, and whose real carriers often hop as small polarons."}}, "run_times": {"this_property": ["r²SCAN+rVV10 single point with band energies, 4 runs (14 atoms, 96 k-points, spin-polarised): from 1.7 min (bands at 73 k-points) to 3.8 min (bands at 320 k-points) on 16 vCPUs (Intel Xeon), summing to 11 min.", "BoltzTraP2, band interpolation and Boltzmann transport (14 atoms, 14 bands, 333 irreducible k-points): 6 s on 4 vCPUs (AMD EPYC).", "Together these used 3.1 vCPU-hours."]}}